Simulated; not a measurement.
{"formula": "MgZn2O3", "space_group": "Imm2", "property": "point defect", "of": {"defect": "Al on Zn's site"}, "method": {"name": "DD-RSH-CAM supercell at one k-point, with the atoms held where r²SCAN left them after a search in PBEsol, and corrected for its size", "program": "VASP 6.6.1, with our DFT code for the band gap and the permittivities, and pydefect 0.10.1 for the correction", "known_error": "Seventeen donors' levels were 0.19 eV from measured ones on average, but the six deeper than 0.1 eV were 0.4 off and the worst 1.7."}, "notes": ["Charges from +1 to −1 were calculated, in a supercell of 54 atoms whose images lie 9.6 Å apart. There, at one mean-value k-point, away from Γ, VASP relaxed ten defect structures with PBEsol, and then, with r²SCAN, the best at each charge that the defect held. A relaxation stops, often at its first step in the second functional, once it is predicted to gain under 4 meV more in the first or 8 meV in the second, and that gain is counted. One that runs out of steps may have up to 50 meV left. The size correction (after Kumagai and Oba) uses a static permittivity of 7.5 to 7.8 by axis.", "Only the nearest neighbours are listed, so longer bonds may be left out.", "The remaining notes are on the crystal's structure and ground state.", "The gap of an oxide of Zn, Cd, In or tetravalent Sn in r²SCAN is often half the real one."], "caution": "Some of these results are doubtful; see the notes after them.", "values": {"host_band_gap_eV": 4.91, "stable_charges": [1, 0], "transition_levels": [{"charges": "+1/0", "above_valence_band_eV": 4.84, "below_conduction_band_eV": 0.06, "kind": "shallow donor"}]}, "structure": {"cell": {"a": 3.231, "b": 9.662, "c": 4.536}, "sites": [["Mg", "2a", 0, 0, 0], ["Zn", "4d", 0, 0.3333, 0.9961], ["O", "2b", 0, 0.5, 0.7443], ["O", "4d", 0, 0.1656, 0.7481]], "relaxed_in": "r²SCAN", "starting_structure": "a calculated one from the Alexandria database"}, "ground_state": {"method": "r²SCAN", "program": "our DFT code", "energy_above_hull_meV_per_atom": 47, "magnetic_order": "none"}, "notes_on_the_results": {"notes": ["VASP then ran DD-RSH-CAM on two of the defect's structures and on the perfect cell, with the atoms held. Those are the states that were stable in r²SCAN or might become so, and the hybrid hasn't tested any other charge. The valence-band top is the perfect cell's highest level, moved by r²SCAN's step from its k-point to the true top, and the gap of 4.9 eV is DD-RSH-CAM's by our DFT code. DD-RSH-CAM's share of exact exchange falls from 100% at short range to 27% at long range, which is the inverse of the crystal's electronic permittivity, and is half way between at 0.3 Å.", "As the Fermi level rises through the gap, the defect's charge goes from +1 to 0. (+1/0) is shallow: no deeper state of its electron was found, and a hydrogen-like model with a calculated band mass of 0.27 free-electron masses binds it by roughly 0.064 eV. No negative state was found to be stable in the gap.", "Counting from the valence-band top, the study from r²SCAN's energies, in HSE06's gap of 3.2 eV, has (+1/0) shallow, about 0.064 eV from the conduction-band bottom by a hydrogen-like model.", "At a charge of +1, it has 4 O at 1.79 Å, where Zn had 4 O at 1.98 Å.", "In DD-RSH-CAM some of the charge is in a band at a charge of 0, so that state is left out.", "At a charge of −1 the extra electrons spread widely from each of the search's usual starting structures that settled in PBEsol, whose conduction band lies too low. So four distorted starting structures were relaxed again at a k-point where that band lies 1.01 eV higher. None gave a settled structure with those electrons localised in the gap. A DX centre isn't ruled out.", "These further numbers aren't settled. A state at a charge of 0 isn't counted, since some of the charge is in a band. If it is counted, then by DD-RSH-CAM's own states, at +1 and 0, (+1/0) lies 0.11 eV inside the conduction band. The energy of so spread an electron depends on the cell. At its one k-point, the perfect crystal's lowest empty level lies 1.01 eV above the conduction-band bottom, and the electron gains up to 0.56 eV by exchange with itself.", "A shallow level's depth isn't the hybrid's own, since the model takes its mass and permittivity from the study in r²SCAN. In our tests on nine oxides of Zn, Cd or main-group metals, DD-RSH-CAM's gap was always wider than the measured one, by 0.7 eV on average. So this gap may be too wide, and levels may lie nearer one edge or both than is given."]}, "run_times": {"this_property": ["Our DFT code, r²SCAN DFPT permittivity and Born charges with their ground state (6 atoms, 192 k-points, further k-points of its own for the field's response): 43 s on 4 vCPUs (AMD EPYC).", "Our DFT code, RPA@r²SCAN dielectric matrix at one q-point with its ground state (6 atoms, 9 k-points, 635 empty bands, 150 eV screening cutoff): 15 s on 4 vCPUs (AMD EPYC).", "Our DFT code, DD-RSH-CAM single point (6 atoms, 135 k-points): 20 s on 16 vCPUs (AMD EPYC).", "Our DFT code, DD-RSH-CAM's screened stand-in single point with band energies (6 atoms, 135 k-points, bands at 1 k-point): 29 s on 16 vCPUs (AMD EPYC).", "Our DFT code, r²SCAN single point (6 atoms, 128 k-points): 6 s on 4 vCPUs (AMD EPYC).", "Our DFT code, HSE06 single point with band energies (6 atoms, 135 k-points, bands at 1 k-point): 20 s on 16 vCPUs (AMD EPYC).", "Our DFT code, r²SCAN single point with band energies (6 atoms, 243 k-points, bands at 4 k-points): 9 s on 4 vCPUs (AMD EPYC).", "Our DFT code, r²SCAN DFPT Γ-point phonons, permittivity and Born charges with their ground state (6 atoms, 192 k-points, further k-points of its own for the field's response): 48 s on 4 vCPUs (Intel Xeon 6975P-C).", "pydefect, finite-size charge corrections, 10 runs: 2 to 3 s each on 4 vCPUs, summing to 24 s.", "Its runs, timed or not, include those on the perfect crystal, and the semilocal search for the defect's structures."]}}